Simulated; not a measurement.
{"formula": "C14H14N4O2", "space_group": "P2_1/c", "property": "orbital make-up of the electronic states", "method": {"name": "r²SCAN+rVV10, with Löwdin's projections of the states", "program": "our DFT code", "known_error": "In our tests on 61 crystals, our DFT code and VASP agreed within 0.05 eV on a centre and 1 point on a share nine times in ten, but another choice of orbitals often changes a share by 10 to 60% of itself, and typically moves a centre by 0.1 eV, or by 0.3 for an early metal's d and 0.7 for a metal's p."}, "notes": ["Our DFT code projects the states on free atoms' orbitals, made orthogonal by Löwdin's method, and our own script averages over energy, so counts and shares are approximate.", "A shell's centre is the mean energy of the middle 80% of its filled states, over all its element's atoms, and its marks are the means around their 10% and 90% points. Its count includes its share of the bonds, so a formally empty shell has one too.", "What a shell has below the lowest energy that is counted, as in the 2s bands of N, O and F, is left out, so its count can be short.", "Energies are from the valence-band top, and states are counted down to −12 eV. A shell may have gaps between its marks, so its centre is a mean and needn't be a level. Weight in a distant band can pull a mark far out, and the centre too.", "The shares of the highest filled and the lowest empty state are means over any states that are degenerate with them. Those within 0.3 eV can differ, since a flatter band nearby can outweigh that state.", "The rest of the states lies in shells that aren't named, such as most elements' outer s, or in no orbital, as between the atoms.", "The remaining notes are on the crystal's structure and ground state.", "In a crystal of molecules, the gap in r²SCAN+rVV10 was typically 35 to 45% narrower than by G₀W₀ in our tests."], "structure": {"cell": {"a": 4.062, "b": 14.811, "c": 10.221, "beta": 101.18}, "sites": [["C", "4e", 0.0419, 0.1609, 0.4723], ["C", "4e", 0.0787, 0.0247, 0.948], ["C", "4e", 0.1708, 0.229, 0.1315], ["C", "4e", 0.2416, 0.0984, 0.552], ["C", "4e", 0.3656, 0.5554, 0.7414], ["C", "4e", 0.3767, 0.2131, 0.7178], ["C", "4e", 0.4157, 0.1246, 0.6769], ["H", "4e", 0.0952, 0.6412, 0.1255], ["H", "4e", 0.1657, 0.5244, 0.3824], ["H", "4e", 0.1438, 0.6519, 0.603], ["H", "4e", 0.1405, 0.1596, 0.1615], ["H", "4e", 0.2663, 0.0305, 0.5169], ["H", "4e", 0.293, 0.0642, 0.9979], ["H", "4e", 0.5012, 0.7379, 0.6851], ["O", "4e", 0.3791, 0.0247, 0.2755], ["N", "4e", 0.0067, 0.2462, 0.5101], ["N", "4e", 0.1556, 0.5855, 0.6322]], "relaxed_in": "r²SCAN+rVV10", "starting_structure": "a measured one from the Crystallography Open Database"}, "values": {"filled_shells": {"C 2p": {"electrons_per_atom": 2.7, "centre_eV": -4.96, "lower_mark_eV": -9.6, "upper_mark_eV": -1.2}, "H 1s": {"electrons_per_atom": 0.7, "centre_eV": -5.73, "lower_mark_eV": -9.9, "upper_mark_eV": -2.7}, "O 2p": {"electrons_per_atom": 4.7, "centre_eV": -2.5, "lower_mark_eV": -6.0, "upper_mark_eV": -0.4}, "N 2p": {"electrons_per_atom": 3.7, "centre_eV": -4.31, "lower_mark_eV": -9.8, "upper_mark_eV": -0.6}}, "shares_within_0.3_eV_of_the_valence_band_top_percent": {"N 2p": 49, "O 2p": 24, "C 2p": 21, "H 1s": 4, "the rest": 2}, "shares_within_0.3_eV_of_the_conduction_band_bottom_percent": {"C 2p": 61, "N 2p": 26, "O 2p": 8, "H 1s": 1, "the rest": 4}, "shares_of_the_highest_filled_state_percent": {"N 2p": 51, "C 2p": 23, "O 2p": 19, "H 1s": 4, "the rest": 2}, "shares_of_the_lowest_empty_state_percent": {"C 2p": 61, "N 2p": 25, "O 2p": 9, "H 1s": 1, "the rest": 4}}, "ground_state": {"method": "r²SCAN+rVV10", "program": "our DFT code", "energy_above_hull_meV_per_atom": 187, "magnetic_order": "none"}, "notes_on_the_results": {"notes": ["The remaining notes are on the crystal's structure and ground state.", "Its volume ends 7% smaller than in the measured structure from which it began. The calculation leaves out thermal and zero-point expansion."]}, "run_times": {"this_property": ["Our DFT code, r²SCAN+rVV10 single point with density of states (68 atoms, 63 k-points, 336-point k-mesh for the density of states): 3.4 min on 16 vCPUs (Intel Xeon)."]}}